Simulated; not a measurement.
{"material": "amorphous SiO₂/largely crystalline HfO₂ with an oxide layer of 75% B and 25% Sn", "family": "dipole layers between amorphous silica and largely crystalline hafnia", "design": {"dopant": "Sn", "codopant": "B", "share": 75}, "added_cations_1e14_per_cm2": {"B": 5.44, "Sn": 1.81}, "method": "Learned potentials made this structure. NEP89 quenched the two films, and PET-MAD relaxed them, and then, with every mass set to 25 u, melted the middle of the stack at 5000 K, held it at 3200 K for 4.5 ps, cooled it to 1400 K in 9 ps and then to 100 K, and relaxed it. r²SCAN at 500 eV (PAW, Γ point, dipole correction) then relaxed it for up to 12 steps, towards 0.12 eV/Å. Atoms tagged 0 stayed where the potentials put them, and those tagged 2 moved as one body. The undoped stacks' and crystalline oxides' values were calculated beforehand in the DFT code, with the same PAW files. A threshold shift is the vacuum step of a blank, which is the same stack with a layer of HfO₂, less this stack's.", "check_against_measurements": "This method missed its check: for six elements, differences between mean shifts were 0.32 V off, where 0.25 was allowed and predicting no change gives 0.44. That supports a large change's direction, and not its size. The other quantities are unchecked. No measured shift was compared for B. No measured shift was compared for Sn.", "limits": "There is no silicon channel, gate metal or fixed charge, and the layer was put at the interface by hand. The potentials have no explicit long-range electrostatics. PET-MAD's energies favour large dipoles more than r²SCAN's do, so it probably exaggerates differences between layers. The slab's free faces can set its gap. The melt's height is fixed by an assumed volume for each oxide, which the added thickness mostly repeats.", "note": "This is one small glass. Its step scatters from glass to glass by 0.6 to 1.2 V, depending on the layer, so only the mean of many is a prediction. A state's shares are as the DFT code divides it among the atoms, and another division would give other shares.", "zero_of_the_shifts": "The blank only adds HfO₂ to HfO₂, which should shift nothing, yet its vacuum step lies 0.26 ± 0.05 V from that of the stack with no layer, for an unknown cause. So the zero of these shifts is unsure by about that much, and those from the blank were mostly more negative than the measured ones. This layer's mean shift is negative from the blank and positive from the stack with no layer, so the calculation doesn't show which way it moves a threshold.", "threshold_shift_of_all_cells_V": {"mean": -0.013, "standard_error": 0.08, "cells": 111, "mean_from_the_stack_with_no_layer": 0.24}, "r2SCAN": {"vacuum_step_hafnia_less_silica_eV": -2.146, "slab_gap_eV": 3.585, "highest_filled_state_shares": {"O": 0.94, "Si": 0.0, "Hf": 0.02, "B": 0.03, "Sn": 0.01}, "lowest_empty_state_shares": {"O": 0.55, "Si": 0.02, "Hf": 0.07, "B": 0.01, "Sn": 0.35}, "threshold_shift_V": 0.562, "largest_force_left_eV_per_angstrom": 0.049, "dopants": {"B": {"effective_coordination_number": 2.97, "oxygen_bond_angstrom": 1.367, "share_of_its_oxygens_on_Si": 0.38, "share_of_its_oxygens_on_Hf": 0.38}, "Sn": {"effective_coordination_number": 4.19, "oxygen_bond_angstrom": 1.965, "share_of_its_oxygens_on_Si": 0.5, "share_of_its_oxygens_on_Hf": 0.25}}, "Si_O_Si_bridges": 42, "oxygens_on_one_Si": 12, "O_O_bonds": 0}, "structure_from_the_learned_potentials": {"cell_angstrom": [10.5, 10.5, 29.0], "elements": "O O Si O O O O Si O O O Si O O O Si O Si Si O O O O O O O Si O Si Si O O O Si O O Si O Si O Si O O O O Si O O Si O Si O O O O Si O O Si O O Si Si O O Si Si O Si Si O O O Hf O Hf O Hf Hf Hf Hf Hf O O O O O Hf O O O O O O O Hf O Hf O Hf O Hf O O Hf O Hf O Hf O O O Hf O O O O Hf O O O O O Hf O Hf Hf O O O Hf O Hf O O O O Hf O Hf O O O O B Sn B B O O O B O O O B O Sn B O O O O O O", "tags": "011101100111100111110100110110010101000001100110000011000111101100001101111222121222221211121211222122211122121111222122121211211211111122222121111111111111111111111", "positions_angstrom": [[8.967, 6.445, 8.367], [0.693, 0.584, 10.053], [0.814, 1.968, 10.912], [5.177, 6.67, 9.926], [9.405, 0.626, 8.253], [10.187, 8.722, 16.122], [9.23, 4.917, 10.519], [9.169, 3.607, 6.498], [5.308, 5.463, 5.539], [4.172, 2.817, 11.058], [0.527, 8.704, 12.306], [9.15, 7.916, 15.144], [6.265, 6.752, 12.427], [7.286, 8.563, 8.131], [1.901, 3.538, 7.78], [1.073, 0.807, 13.674], [9.07, 10.082, 11.168], [2.023, 4.321, 9.164], [9.814, 10.301, 9.662], [2.993, 9.361, 9.872], [4.008, 9.13, 7.62], [3.558, 4.798, 9.358], [6.119, 5.39, 7.972], [0.86, 5.498, 9.04], [3.97, 0.35, 11.691], [1.295, 1.625, 15.022], [3.455, 10.267, 8.615], [7.667, 3.438, 12.157], [3.811, 9.29, 11.28], [6.698, 5.622, 6.42], [3.082, 10.198, 5.458], [9.779, 2.442, 11.075], [2.336, 0.606, 7.791], [9.641, 9.557, 12.63], [7.866, 4.524, 6.073], [1.476, 1.613, 12.326], [9.377, 0.523, 6.626], [7.292, 7.122, 6.064], [1.704, 3.716, 6.177], [3.676, 7.601, 5.324], [1.979, 0.696, 6.196], [10.035, 0.368, 13.506], [5.353, 8.823, 11.171], [3.804, 6.419, 7.504], [4.608, 0.813, 9.138], [4.253, 3.53, 12.53], [6.345, 1.407, 11.13], [8.884, 2.026, 6.174], [8.414, 7.812, 9.041], [9.402, 3.874, 8.083], [4.685, 5.792, 8.695], [0.396, 0.261, 6.049], [1.615, 3.219, 10.278], [7.563, 10.398, 15.617], [2.661, 4.949, 5.614], [9.754, 5.168, 8.988], [0.123, 4.007, 5.816], [9.982, 4.204, 13.041], [6.77, 2.144, 12.524], [4.641, 5.082, 12.298], [7.658, 7.57, 10.446], [7.172, 8.71, 6.497], [9.172, 3.802, 11.702], [2.995, 3.414, 13.5], [8.358, 9.813, 6.128], [4.127, 9.036, 6.003], [3.829, 6.07, 5.921], [2.122, 2.226, 5.62], [6.137, 7.428, 10.97], [4.778, 1.353, 10.696], [5.762, 9.239, 5.831], [9.745, 8.75, 9.162], [3.108, 6.648, 16.753], [7.619, 3.389, 18.163], [3.884, 1.648, 19.254], [3.832, 9.515, 22.141], [0.33, 5.634, 23.621], [2.079, 1.679, 23.244], [3.911, 8.356, 17.542], [7.327, 4.271, 22.151], [5.527, 5.745, 19.452], [2.08, 6.931, 23.249], [9.07, 5.682, 21.67], [7.332, 8.079, 23.676], [9.068, 0.431, 21.658], [0.33, 8.077, 23.672], [3.824, 9.727, 20.104], [0.329, 4.268, 22.146], [9.393, 2.48, 18.998], [5.717, 7.152, 17.565], [7.817, 4.503, 15.665], [5.582, 8.401, 21.86], [3.879, 7.081, 19.344], [2.078, 5.68, 21.666], [0.367, 3.798, 16.145], [0.24, 8.776, 18.04], [7.327, 2.826, 23.674], [7.329, 9.517, 22.141], [9.076, 3.155, 21.858], [9.089, 6.048, 19.58], [9.079, 8.401, 21.857], [0.328, 9.516, 22.143], [7.324, 0.384, 23.616], [0.385, 4.655, 19.99], [7.196, 8.46, 18.222], [0.757, 7.19, 19.208], [9.075, 1.681, 23.244], [5.578, 3.155, 21.86], [2.276, 0.511, 19.442], [5.581, 5.683, 21.668], [6.986, 1.783, 19.334], [6.034, 4.643, 17.732], [0.42, 3.554, 18.134], [7.908, 1.937, 16.773], [3.831, 0.381, 23.614], [2.081, 3.152, 21.855], [0.33, 2.824, 23.667], [8.8, 0.711, 19.6], [5.577, 0.432, 21.656], [3.83, 8.076, 23.672], [7.38, 4.513, 20.001], [2.08, 8.402, 21.857], [9.062, 7.745, 18.441], [5.581, 6.93, 23.254], [7.341, 9.723, 19.995], [6.473, 5.892, 16.054], [5.577, 1.677, 23.244], [2.903, 8.38, 12.26], [3.89, 4.614, 20.069], [0.321, 0.384, 23.614], [5.398, 0.505, 19.573], [5.517, 0.075, 14.449], [2.269, 5.926, 19.653], [8.563, 10.303, 17.729], [2.193, 9.444, 18.041], [0.14, 10.095, 19.71], [7.326, 5.634, 23.632], [9.078, 6.932, 23.253], [3.826, 2.824, 23.674], [3.83, 4.268, 22.148], [2.076, 0.429, 21.661], [2.05, 4.887, 17.918], [3.829, 5.634, 23.623], [7.148, 7.015, 19.683], [4.51, 0.008, 15.404], [9.629, 4.63, 14.911], [8.04, 0.612, 16.667], [5.433, 5.883, 13.068], [8.782, 8.647, 13.689], [5.456, 5.836, 14.425], [7.454, 1.112, 13.571], [6.828, 0.376, 14.539], [1.988, 9.955, 13.717], [9.1, 4.848, 18.015], [1.393, 1.884, 18.311], [2.868, 5.32, 16.859], [5.54, 9.691, 18.046], [2.912, 2.67, 15.307], [1.778, 8.976, 12.786], [9.907, 6.539, 14.786], [3.466, 4.367, 16.1], [7.754, 7.54, 16.016], [4.082, 9.301, 15.833], [5.48, 2.763, 13.287], [4.038, 1.195, 15.93]]}, "structure_after_r2SCAN": {"cell_angstrom": [10.5, 10.5, 29.0], "elements": "O O Si O O O O Si O O O Si O O O Si O Si Si O O O O O O O Si O Si Si O O O Si O O Si O Si O Si O O O O Si O O Si O Si O O O O Si O O Si O O Si Si O O Si Si O Si Si O O O Hf O Hf O Hf Hf Hf Hf Hf O O O O O Hf O O O O O O O Hf O Hf O Hf O Hf O O Hf O Hf O Hf O O O Hf O O O O Hf O O O O O Hf O Hf Hf O O O Hf O Hf O O O O Hf O Hf O O O O B Sn B B O O O B O O O B O Sn B O O O O O O", "tags": "011101100111100111110100110110010101000001100110000011000111101100001101111222121222221211121211222122211122121111222122121211211211111122222121111111111111111111111", "positions_angstrom": [[8.967, 6.445, 8.367], [0.663, 0.609, 10.063], [0.764, 2.001, 10.909], [5.158, 6.739, 9.878], [9.405, 0.626, 8.253], [10.203, 9.02, 15.9], [9.247, 4.98, 10.513], [9.169, 3.607, 6.498], [5.308, 5.463, 5.539], [4.052, 2.845, 11.057], [0.467, 8.809, 12.231], [9.168, 8.15, 15.006], [6.269, 6.674, 12.338], [7.286, 8.563, 8.131], [1.901, 3.538, 7.78], [0.998, 0.876, 13.659], [8.98, 10.166, 11.085], [2.017, 4.33, 9.158], [9.802, 10.314, 9.633], [2.991, 9.38, 9.882], [4.008, 9.13, 7.62], [3.559, 4.8, 9.358], [6.119, 5.39, 7.972], [0.86, 5.498, 9.04], [3.971, 0.38, 11.699], [1.14, 1.703, 15.012], [3.455, 10.267, 8.615], [7.597, 3.648, 12.056], [3.794, 9.322, 11.296], [6.698, 5.622, 6.42], [3.082, 10.198, 5.458], [9.73, 2.484, 11.108], [2.336, 0.606, 7.791], [9.58, 9.664, 12.523], [7.866, 4.524, 6.073], [1.45, 1.646, 12.31], [9.377, 0.523, 6.626], [7.292, 7.122, 6.064], [1.704, 3.716, 6.177], [3.676, 7.601, 5.324], [1.979, 0.696, 6.196], [9.959, 0.46, 13.418], [5.331, 8.824, 11.23], [3.804, 6.419, 7.504], [4.608, 0.813, 9.138], [4.096, 3.636, 12.496], [6.285, 1.559, 11.118], [8.884, 2.026, 6.174], [8.414, 7.812, 9.041], [9.402, 3.874, 8.083], [4.685, 5.792, 8.695], [0.396, 0.261, 6.049], [1.559, 3.245, 10.265], [7.576, 10.778, 15.6], [2.661, 4.949, 5.614], [9.754, 5.168, 8.988], [0.123, 4.007, 5.816], [9.945, 4.278, 13.021], [6.692, 2.382, 12.463], [4.435, 5.208, 12.256], [7.655, 7.602, 10.446], [7.172, 8.71, 6.497], [9.141, 3.872, 11.676], [2.819, 3.527, 13.434], [8.358, 9.813, 6.128], [4.127, 9.036, 6.003], [3.829, 6.07, 5.921], [2.122, 2.226, 5.62], [6.127, 7.453, 10.936], [4.724, 1.409, 10.688], [5.762, 9.239, 5.831], [9.748, 8.751, 9.168], [3.103, 7.134, 16.562], [7.684, 3.888, 17.821], [3.938, 2.171, 18.988], [3.858, 10.126, 21.904], [0.357, 6.245, 23.384], [2.105, 2.29, 23.007], [3.876, 8.864, 17.316], [7.354, 4.882, 21.914], [5.514, 6.269, 19.206], [2.106, 7.542, 23.012], [9.096, 6.292, 21.432], [7.358, 8.69, 23.439], [9.094, 1.042, 21.421], [0.356, 8.688, 23.434], [3.853, 10.282, 19.87], [0.356, 4.879, 21.909], [9.407, 3.053, 18.843], [5.685, 7.631, 17.294], [7.777, 4.846, 15.602], [5.609, 9.012, 21.623], [3.923, 7.641, 19.151], [2.105, 6.291, 21.428], [0.511, 4.11, 15.936], [0.229, 9.36, 17.796], [7.354, 3.437, 23.436], [7.356, 10.128, 21.904], [9.102, 3.766, 21.62], [9.043, 6.541, 19.342], [9.105, 9.012, 21.62], [0.355, 10.127, 21.905], [7.35, 0.995, 23.378], [0.385, 5.248, 19.783], [7.213, 8.93, 17.907], [0.877, 7.82, 18.916], [9.102, 2.291, 23.006], [5.604, 3.765, 21.622], [2.321, 1.048, 19.208], [5.607, 6.294, 21.43], [7.014, 2.287, 18.928], [6.018, 5.096, 17.538], [0.452, 4.085, 17.999], [8.218, 2.406, 16.484], [3.857, 0.992, 23.377], [2.108, 3.762, 21.617], [0.356, 3.435, 23.429], [8.86, 1.245, 19.374], [5.603, 1.042, 21.418], [3.856, 8.687, 23.434], [7.446, 5.077, 19.727], [2.106, 9.012, 21.62], [9.095, 8.307, 18.344], [5.608, 7.541, 23.017], [7.38, 10.304, 19.743], [6.398, 6.283, 15.879], [5.604, 2.288, 23.007], [2.848, 8.458, 12.278], [3.901, 5.174, 19.839], [0.348, 0.994, 23.377], [5.448, 1.024, 19.307], [5.508, 0.562, 14.485], [2.282, 6.535, 19.418], [8.86, 10.806, 17.518], [2.188, 10.013, 17.824], [0.199, 10.672, 19.555], [7.353, 6.245, 23.394], [9.105, 7.542, 23.016], [3.853, 3.434, 23.436], [3.856, 4.879, 21.911], [2.103, 1.04, 21.424], [2.015, 5.428, 17.737], [3.856, 6.244, 23.386], [7.116, 7.556, 19.397], [4.401, 0.578, 15.314], [9.591, 4.865, 14.817], [8.265, 1.071, 16.467], [5.298, 5.966, 12.983], [8.682, 8.776, 13.562], [5.29, 6.066, 14.343], [7.466, 1.432, 13.528], [6.824, 0.769, 14.526], [1.874, 10.006, 13.732], [9.187, 5.37, 17.728], [1.458, 2.436, 18.05], [2.813, 5.808, 16.637], [5.559, 10.148, 17.821], [2.505, 3.082, 15.313], [1.709, 9.058, 12.765], [9.914, 6.756, 14.692], [3.286, 4.818, 15.86], [7.786, 7.86, 15.912], [3.926, 9.854, 15.665], [5.411, 3.003, 13.224], [3.92, 1.771, 15.771]]}, "run_times": ["melt and quench of 2 cells with the learned potential PET-MAD, 64 runs (165 atoms): 3,891 to 7,274 s each on 4 vCPUs (AMD EPYC).", "r²SCAN relaxation, 127 runs (165 atoms): 132 to 909 s each on 16 vCPUs (AMD EPYC, Intel Xeon).", "HSE06 single point, 4 runs (165 atoms): 714 to 772 s each on 16 vCPUs (Intel Xeon)."]}